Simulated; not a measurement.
{"formula": "Mn5Si", "space_group": "P4/mmm", "property": "Bader charges", "method": {"name": "r²SCAN, with Bader's analysis of the density", "program": "our DFT code", "known_error": "In our tests on over 100 crystals, our DFT code's and VASP's mean charges of an element differed by 0.01 e in the median, and by about 0.3 e at most, in perchlorates, where our DFT code's match a calculation with all the electrons."}, "notes": ["Sites are numbered by element in the order of the structure's list, and are given only where an element's atoms differ by 0.05 e or more.", "A Bader charge is not an oxidation state: in a salt it's usually smaller, and in an alloy it also counts how the atoms share the space.", "Our own script averages the atoms' charges, and gives any maximum of the density on a bond between two like atoms of a non-metal or metalloid to those atoms.", "Electrons between the atoms, as in an electride, count as an atom's unless the density has a maximum there.", "The remaining notes are on the crystal's structure and ground state.", "r²SCAN can give a metal moments that are too large, or that the real one lacks, and can choose the wrong order.", "r²SCAN's large moments on Mn made several metals' volumes over 5% too large in our tests."], "caution": "The crystal's structure or ground state is in some doubt; see the notes after the results.", "structure": {"cell": {"a": 2.691, "c": 10.801}, "sites": [["Mn", "1a", 0, 0, 0], ["Mn", "2g", 0, 0, 0.3541], ["Mn", "2h", 0.5, 0.5, 0.1806], ["Si", "1d", 0.5, 0.5, 0.5]], "relaxed_in": "r²SCAN", "starting_structure": "a calculated one from the Alexandria database"}, "values": {"mean_charges_e": {"Mn": 0.06, "Si": -0.29}, "charges_of_unlike_sites_e": {"Mn1": 0.0, "Mn2": 0.04, "Mn3": 0.11}, "mean_basin_volumes_Å3": {"Mn": 13.1, "Si": 13.0}}, "ground_state": {"method": "r²SCAN", "program": "our DFT code", "energy_above_hull_meV_per_atom": 106, "magnetic_order": "antiferromagnetic", "kind_of_order_is_decided_in_this_method": false}, "notes_on_the_results": {"notes": ["The remaining notes are on the crystal's structure and ground state.", "Another structure of this formula, one from Alexandria in space group Amm2, lies 62 meV per atom below the crystal.", "The magnetic order is undecided, since the lowest states are too close to rank with confidence."]}, "run_times": {"this_property": ["Our DFT code, r²SCAN single point with Bader charges (12 atoms, 676 k-points, spin-polarised): 45 s on 16 vCPUs (Intel Xeon)."]}}